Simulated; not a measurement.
{"formula": "Cs4As2O5", "space_group": "Cm", "property": "spin–orbit splittings at the band edges", "method": {"name": "r²SCAN with spin–orbit coupling", "program": "dft", "known_error": "In our tests on 11 semiconductors with no atom heavier than tellurium, r²SCAN's split-off energies were typically 5% under the measured ones (in Carrier and Wei, arXiv:cond-mat/0403409), while its gaps are usually too narrow, and its spin splittings have had only one test against measurement (Sakano et al., arXiv:1205.3005)."}, "notes": ["The bands, and so the gap, were made self-consistent with spin–orbit coupling, with no atom moved.", "The remaining notes are on the crystal's structure and ground state.", "The gap in r²SCAN+rVV10 is typically 20 to 30% too narrow, by our tests."], "structure": {"cell": {"a": 10.328, "b": 6.735, "c": 7.855, "beta": 100.49}, "sites": [["Cs", "2a", 0, 0, 0], ["Cs", "2a", 0.0038, 0, 0.5076], ["Cs", "2a", 0.33, 0, 0.3359], ["Cs", "2a", 0.6654, 0, 0.6632], ["As", "2a", 0.3665, 0, 0.8376], ["As", "2a", 0.6473, 0, 0.1855], ["O", "2a", 0.5376, 0, 0.9723], ["O", "4b", 0.092, 0.2979, 0.2885], ["O", "4b", 0.3847, 0.2008, 0.707]], "relaxed_in": "r²SCAN+rVV10", "starting_structure": "a calculated one from the Alexandria database"}, "values": {"r²SCAN_gap_without_the_coupling_eV": 3.16, "r²SCAN_gap_with_the_coupling_eV": 3.16, "valence_top_at": "Γ", "conduction_bottom_at": "Γ", "valence_spin_splitting_meV": 0, "valence_spin_splitting_coefficient_α_eV_Å": "under 0.05", "conduction_spin_splitting_meV": 0, "conduction_spin_splitting_coefficient_α_eV_Å": "under 0.05"}, "ground_state": {"method": "r²SCAN+rVV10", "program": "dft", "energy_above_hull_meV_per_atom": 46, "magnetic_order": "none"}, "notes_on_the_results": {"notes": ["Without the coupling, neither edge is a threefold level that lies clear of the other bands, so no split-off energy is given.", "Spins at the valence edge: the band's two branches lie within 1 meV of each other. Near Γ they have no splitting that is linear in k, or one with a coefficient under 0.05 eV Å. The fit gives about 0.034, which is too small to be resolved here.", "Spins at the conduction edge: the band's two branches lie within 1 meV of each other. Near Γ they have no splitting that is linear in k, or one with a coefficient under 0.05 eV Å. The fit gives about 0.034, which is too small to be resolved here."]}, "run_times": {"this_property": ["r²SCAN single point, 2 runs (11 atoms): 8 s (36 k-points) and 16 s (144 k-points) on 4 vCPUs (AMD EPYC).", "r²SCAN single point with band energies (11 atoms, 36 k-points, bands at 77 k-points): 6 s on 16 vCPUs (AMD EPYC).", "r²SCAN single point with band energies (11 atoms, 36 k-points, bands at 20 k-points): 8 s on 4 vCPUs (AMD EPYC).", "r²SCAN+SOC single point with band energies (11 atoms, 36 k-points, with a search for the band edges over many further k-points): 42 s on 16 vCPUs (Intel Xeon).", "Together these used 15 vCPU-minutes."]}}